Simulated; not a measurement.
{"formula": "Tl4Ta2S11", "space_group": "P-1", "property": "relaxed structure and ground state", "method": {"name": "PBE+D3", "program": "dft", "in_general": "The crystal is relaxed with density functional theory in a plane-wave PAW code, using PBE+D3, with spin. That is PBE, a GGA functional, with the D3(BJ) correction for dispersion forces. DFT starts from a learned potential's guess (PET-MAD or PET-OMat) where that lies near the starting structure, and from the starting structure too where the guess goes far. A few collinear magnetic orders are tried wherever a moment survives, and the relaxation keeps the starting symmetry unless such an order lowers it. All this is at 0 K, for perfectly ordered crystals, without zero-point energy, spin–orbit coupling or a Hubbard U.", "caveats": ["Spin–orbit coupling, which is left out, may narrow this gap. In our tests on 202 insulators with thallium, pooled over methods from PBE and r²SCAN to hybrids and G₀W₀, it took 0.15 eV off the gap in the median, and up to 1.0."]}, "caution": "Some of these results are doubtful; see the notes after them.", "structure": {"cell": {"a": 8.09, "b": 8.874, "c": 13.239, "alpha": 71.14, "beta": 89.33, "gamma": 85.73}, "sites": [["Tl", "2i", -0.0186, 0.2895, 0.3806], ["Tl", "2i", 0.2601, 0.5664, 0.9169], ["Tl", "2i", 0.28, 0.0454, 0.9284], ["Tl", "2i", 0.4323, 0.2313, 0.5297], ["Ta", "2i", 0.1633, 0.8983, 0.3011], ["Ta", "2i", 0.368, 0.6422, 0.1899], ["S", "2i", 0.0241, 0.3128, 0.6246], ["S", "2i", 0.0872, 0.9204, 0.7656], ["S", "2i", 0.1012, 0.5704, 0.1433], ["S", "2i", 0.1055, 0.8143, 0.1218], ["S", "2i", 0.1339, 0.1503, 0.1538], ["S", "2i", 0.2284, 0.9673, 0.4474], ["S", "2i", 0.2258, 0.6034, 0.3841], ["S", "2i", 0.4053, 0.5034, 0.6891], ["S", "2i", 0.4487, 0.3549, 0.2524], ["S", "2i", 0.4493, 0.8789, 0.2351], ["S", "2i", 0.5054, 0.2846, 0.9744]], "relaxed_in": "PBE+D3", "starting_structure": "a measured one from the Crystallography Open Database", "before_relaxation": {"space_group": "P-1", "cell": {"a": 7.837, "b": 8.902, "c": 13.176, "alpha": 72.69, "beta": 88.74, "gamma": 85.67}, "sites": [["Tl", "2i", 0.0016, 0.2809, 0.382], ["Tl", "2i", 0.249, 0.5836, 0.9148], ["Tl", "2i", 0.2805, 0.0342, 0.9317], ["Tl", "2i", 0.4362, 0.2377, 0.5264], ["Ta", "2i", 0.1626, 0.8912, 0.3095], ["Ta", "2i", 0.3792, 0.6347, 0.1955], ["S", "2i", 0.027, 0.3195, 0.6167], ["S", "2i", 0.0966, 0.9327, 0.7501], ["S", "2i", 0.104, 0.5601, 0.1519], ["S", "2i", 0.107, 0.8018, 0.13], ["S", "2i", 0.1286, 0.1423, 0.1677], ["S", "2i", 0.2274, 0.9607, 0.4554], ["S", "2i", 0.2299, 0.5995, 0.3903], ["S", "2i", 0.3858, 0.5087, 0.6865], ["S", "2i", 0.4588, 0.3504, 0.2578], ["S", "2i", 0.4595, 0.8722, 0.243], ["S", "2i", 0.4888, 0.2976, 0.967]]}}, "values": {"volume_Å3_per_atom": 26.38, "density_g_per_cm3": 5.67, "formation_energy_eV_per_atom": -0.585, "band_gap_eV": 1.39, "least_direct_gap_eV": 1.46, "magnetic_order": "none"}, "measured": ["Measured at an unlisted temperature: a = 7.837 Å, b = 8.902 Å, c = 13.176 Å, α = 72.69°, β = 88.74° and γ = 85.67° (Teske and Bensch, Zeitschrift für anorganische und allgemeine Chemie 627, 385, 2001; COD 1535383). The relaxed volume is 2.5% larger. In the measured cell, the relaxed fractional coordinates put every atom within 0.22 Å of its measured place."], "notes_on_the_results": {"notes": ["Relaxed Tl₄Ta₂S₁₁: space group P-1, 34 atoms in the primitive cell, 26.38 Å³ per atom, 5.67 g/cm³", "Neighbours: Tl1 has 8 S at 3.17 to 3.55 Å [2 more S at 3.76 to 3.87 Å]. Tl2 has 7 S at 2.97 to 3.44 Å [1 more S at 3.84 Å]. Tl3 has 7 S at 3.02 to 3.57 Å [1 more S at 4.06 Å]. Tl4 has 9 S at 3.09 to 3.68 Å. Ta1 and Ta2 have 7 S at 2.29 to 2.76 Å [distorted TaS₇ pentagonal bipyramid]. S1, S2 and S3 have 1 S at 2.09 to 2.10 Å, 1 Ta at 2.44 to 2.47 Å (S–S–Ta 64 to 67°) and 3 Tl at 3.17 to 3.63 Å. S4 has 1 S at 2.09 Å, 2 Ta at 2.52 and 2.76 Å and 2 Tl at 3.11 and 3.26 Å. S5 has 1 S at 2.10 Å, 1 Ta at 2.44 Å (S–S–Ta 65°) and 1 Tl at 3.57 Å. S6 and S11 have 1 Ta at 2.29 to 2.31 Å and 4 Tl at 2.97 to 3.41 Å. S7 has 1 S at 2.09 Å, 2 Ta at 2.50 and 2.73 Å and 3 Tl (1 at 3.54, 1 at 3.55 and 1 at 3.59 Å). S8 has 1 S at 2.11 Å, 1 Ta at 2.45 Å (S–S–Ta 65°) and 4 Tl at 3.41 to 3.68 Å. S9 has 1 S at 2.11 Å, 1 Ta at 2.45 Å (S–S–Ta 64°) and 2 Tl at 3.19 and 3.48 Å. S10 has 2 Ta at 2.48 and 2.50 Å (87° apart) and 2 Tl at 3.02 and 3.09 Å. The shortest Ta–Ta distance is 3.41 Å, Tl–Ta 3.87 Å and Tl–Tl 3.96 Å.", "Formation energy: −0.585 eV per atom, from hcp Tl (space group P6_3/mmc), bcc Ta (space group Im-3m) and orthorhombic S₈ (space group Fddd).", "D3's coefficients for Tl aren't steady in this crystal. As its lengths go from 85% to 102%, their change moves D3's energy by 16.4 meV per atom, by the program s-dftd3. In our tests of HSE06+D3, crystals in which it moved by over 8 meV per atom typically came out 2% larger in volume than in r²SCAN+rVV10, and others 3% smaller. So this cell and its energy may be false.", "Magnetism: no moments survive from a start with parallel spins.", "Band gap (PBE+D3): 1.39 eV, indirect, from Γ to a point near k = (0.17, −0.38, 0.28). The least direct gap is 1.46 eV, at a point near k = (0.19, −0.33, 0.07). Spin–orbit coupling, which is left out, may narrow this gap. In our tests on 202 insulators with thallium, pooled over methods from PBE and r²SCAN to hybrids and G₀W₀, it took 0.15 eV off the gap in the median, and up to 1.0. Here k is in the reciprocal axes of the conventional cell."], "on_the_method": {"caveats": ["D3's coefficients for Tl aren't steady in this crystal. As its lengths go from 85% to 102%, their change moves D3's energy by 16.4 meV per atom, by the program s-dftd3. In our tests of HSE06+D3, crystals in which it moved by over 8 meV per atom typically came out 2% larger in volume than in r²SCAN+rVV10, and others 3% smaller. So this cell and its energy may be false.", "D3's coefficients change steeply with this crystal's size, which may have given it a false cell, energy, modulus or magnetic order."]}}, "run_times": {"this_calculation": ["The learned potential PET-MAD, first guess at the structure, which DFT may not use (34 atoms): 15 s on 4 vCPUs (Intel Xeon).", "PBE+D3 single point (34 atoms, 18 k-points, spin-polarised): 17 s on 16 vCPUs (AMD EPYC).", "PBE+D3 relaxation, 2 runs (34 atoms): 44 s (60 k-points, 3 steps) and 70 s (18 k-points, 15 steps) on 16 vCPUs (Intel Xeon).", "PBE+D3 single point with band energies, 3 runs (34 atoms, 18 k-points): from 18 s (bands at 30 k-points) to 25 s (bands at 83 k-points) on 16 vCPUs, summing to 66 s.", "s-dftd3, D3 dispersion energies at several volumes (34 atoms): 1 s on 4 vCPUs (Intel Xeon).", "Together these used 54 vCPU-minutes."]}}